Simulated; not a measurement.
{"formula": "AgAuCl4", "space_group": "C2/c", "property": "Mössbauer parameters", "of": {"nucleus": "197Au"}, "method": {"name": "r²SCAN+rVV10", "program": "dft", "known_error": "Those of linear gold(I) were 11 to 38% too small, and those of square-planar gold(III) up to 1.9 mm/s off, most of all where the measured one is near zero."}, "notes": ["Spin–orbit coupling is left out, which can move the gradients at and beside Au. In our tests it moved some heavy elements' by next to nothing, and Bi's in Bi₂Se₃ by over half.", "The remaining notes are on the crystal's structure and ground state.", "r²SCAN+rVV10 puts Cu's and Ag's filled d levels too high, so such a compound's gap is typically 1 to 2 eV too narrow, and can close."], "structure": {"cell": {"a": 12.405, "b": 4.024, "c": 13.041, "beta": 117.84}, "sites": [["Ag", "4e", 0, 0.4836, 0.25], ["Au", "4a", 0, 0, 0], ["Cl", "8f", 0.1206, 0.016, 0.4087], ["Cl", "8f", 0.1404, 0.3197, 0.6502]], "relaxed_in": "r²SCAN+rVV10", "starting_structure": "a measured one from the Crystallography Open Database"}, "values": {"sites": {"Au": {"isomer_shift_mm_per_s": null, "quadrupole_splitting_mm_per_s": -0.2, "Vzz_1e21_V_per_m2": -1.8, "asymmetry": 0.67, "Vzz_axis": "at 82° to its shortest bond (to Cl)"}}}, "ground_state": {"method": "r²SCAN+rVV10", "program": "dft", "energy_above_hull_meV_per_atom": 0, "magnetic_order": "none"}, "notes_on_the_results": {"notes": ["The parameters are for atoms at rest. Velocities are for the γ ray of 77.3 keV. The splitting has the sign of eQVzz, for the ground level's tabulated quadrupole moment Q of +547 mb (Stone, IAEA, INDC(NDS)-0833, 2021).", "At Au the isomer shift comes out as +0.36 mm/s.", "By Löwdin's projections in the DFT code, Au's d orbitals hold 9.25 electrons, and dxy + dx²−y² − (dxz + dyz)/2 − dz² is −0.57, with z along the axis of Vzz. These counts move charge from anions to cations, so they compare only between sites with like neighbours, and to about 0.03 electron. A positive imbalance makes Vzz more positive, but uneven p orbitals, which aren't counted, often outweigh it.", "The isomer shift is against a source in Pt, from the density at the nucleus by a straight line that is fitted to the measured shifts of 12 sites. It misses those by nearly a fifth of their range, so the shift isn't given as a value."]}, "run_times": {"this_property": ["r²SCAN+rVV10 single point with electric field gradients (12 atoms, 162 k-points): 21 s on 4 vCPUs (Intel Xeon).", "r²SCAN+rVV10 single point (12 atoms, 162 k-points): 16 s on 16 vCPUs (AMD EPYC).", "Together these used 5.7 vCPU-minutes."]}}